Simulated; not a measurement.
{"formula": "CaRh3B2", "space_group": "P6/mmm", "property": "relaxed structure and formation energy", "method": {"name": "r²SCAN", "program": "dft", "known_error": "On alloys and other crystals with few anions or none in our tests, it missed measured formation enthalpies by 0.05 eV per atom and volumes by 1.5% on average."}, "notes": ["A learned potential took the relaxation's first steps, and DFT finished it. No distortion of lower symmetry was looked for, except any that an order of spins or orbitals brings, so the crystal may be unstable against one.", "The hull is built from a list of measured and predicted phases of these elements, in the same method. Most of those were relaxed by a learned potential and then loosely by DFT, which in a few left the potential's cell as it was.", "In our tests the cohesive energies of 22 transition metals missed by 0.4 eV per atom on average, and a compound carries its elements' errors in proportion.", "The states at the Fermi level are averaged over about 0.1 eV.", "The formation energy is relative to fcc Ca, fcc Rh and α-rhombohedral B.", "Our list of phases has no other structure of this formula, so none was compared."], "structure": {"cell": {"a": 5.56, "c": 2.914}, "sites": [["Ca", "1a", 0, 0, 0], ["Rh", "3g", 0.5, 0, 0.5], ["B", "2c", "1/3", "2/3", 0]], "relaxed_in": "r²SCAN", "before_relaxation": {"source": "a measured one from the Crystallography Open Database", "space_group": "P6/mmm", "cell": {"a": 5.551, "c": 2.919}, "sites": [["Ca", "1a", 0, 0, 0], ["Rh", "3g", 0.5, 0, 0.5], ["B", "2c", "1/3", "2/3", 0]]}}, "values": {"formation_energy_eV_per_atom": -0.687, "energy_above_hull_meV_per_atom": 0, "cohesive_energy_eV_per_atom": 5.82, "band_gap_eV": 0.0, "states_at_fermi_level_per_eV_per_atom": 0.18, "unenhanced_sommerfeld_coefficient_mJ_per_K2_per_mol_of_atoms": 0.42, "density_g_per_cm3": 7.89, "volume_Å3_per_atom": 13.0, "magnetic_order": "none", "dimensions_of_bonding": 3, "is_polar": false, "nearest_neighbours_Å": {"Rh–B": 2.17, "Ca–Ca": 2.91}, "neighbours": {"Ca": "2 Ca at 2.91 Å, 12 Rh at 3.14 Å and 6 B at 3.21 Å", "Rh": "4 B at 2.17 Å, 6 Rh (4 at 2.78 and 2 at 2.91 Å) and 4 Ca at 3.14 Å", "B": "6 Rh at 2.17 Å and 3 Ca at 3.21 Å"}, "lowest_mixture_of_other_formulas": [{"formula": "Ca7Rh20B14", "space_group": "Fmmm", "share_of_atoms": 0.976, "formation_energy_eV_per_atom": -0.693, "structure_is_from": "the Materials Project"}, {"formula": "Rh", "share_of_atoms": 0.024}], "energy_above_that_mixture_meV_per_atom": -10}, "measured": ["Measured at an unlisted temperature: a = 5.551 Å and c = 2.919 Å (Jung, Journal of the Less Common Metals, 1984; COD 1510876). The relaxed volume is 0.1% larger.", "Measured: volume 12.98 Å³/atom (diffraction)."], "notes_on_the_results": {"notes": ["The relaxed crystal is itself among the listed phases, one from the Materials Project, and the Materials Project or the COD lists a sample in its space group.", "No lower state came from starting with parallel spins."]}, "run_times": {"relaxation_and_ground_state": ["r²SCAN single point, 5 runs (6 atoms): from 11 s (128 k-points, spin-polarised) to 52 s (588 k-points, spin-polarised, light settings) on 4 vCPUs (Intel Xeon), summing to 2.0 min.", "r²SCAN relaxation (6 atoms, 637 k-points, 4 steps): 19 s on 4 vCPUs (Intel Xeon).", "r²SCAN single point with band energies (6 atoms, 686 k-points, bands at 228 k-points): 34 s on 4 vCPUs (Intel Xeon).", "Together these used 12 vCPU-minutes."]}}